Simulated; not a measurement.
{"formula": "Li3La2AlSn4", "space_group": "P-4m2", "property": "electric field gradients and quadrupole couplings", "method": {"name": "r²SCAN", "program": "dft", "known_error": "In our tests on 74 crystals, 83 quadrupole couplings of various elements lay typically 10% from the measured ones, and within 25% four times in five, though small ones can be far off."}, "notes": ["The gradients are for atoms at rest. Vzz is the tensor's principal value of largest size. A coupling is the size of eQVzz/h, for the isotope's tabulated quadrupole moment Q (Stone, IAEA, INDC(NDS)-0833, 2021). A site's number counts its element's sites in the structure's order.", "Spin–orbit coupling is left out, which can move the gradients at and beside Sn. In our tests it moved some heavy elements' by next to nothing, and Bi's in Bi₂Se₃ by over half."], "caution": "Some of these results are doubtful; see the notes after them.", "values": {"sites": {"Li1": {"Vzz_1e21_V_per_m2": -0.07, "asymmetry": 0.0, "isotope": "7Li", "quadrupole_coupling_size_MHz": 0.07, "highest_NQR_line_MHz": 0.035}, "Li2": {"Vzz_1e21_V_per_m2": -0.01}, "La": {"Vzz_1e21_V_per_m2": 4.61, "asymmetry": 0.85, "isotope": "139La", "quadrupole_coupling_size_MHz": 23.0, "highest_NQR_line_MHz": 4.54}, "Al": {"Vzz_1e21_V_per_m2": -0.19, "asymmetry": 0.0, "Vzz_axis": "along c", "isotope": "27Al", "quadrupole_coupling_size_MHz": 0.673, "highest_NQR_line_MHz": 0.202}, "Sn1": {"Vzz_1e21_V_per_m2": -23.6, "asymmetry": 0.0}, "Sn2": {"Vzz_1e21_V_per_m2": -25.4, "asymmetry": 0.0}, "Sn3": {"Vzz_1e21_V_per_m2": -10.4, "asymmetry": 0.58}}}, "structure": {"cell": {"a": 4.512, "c": 11.472}, "sites": [["Li", "1a", 0, 0, 0], ["Li", "2g", 0, 0.5, 0.3686], ["La", "2g", 0, 0.5, 0.7419], ["Al", "1b", 0.5, 0.5, 0], ["Sn", "1c", 0.5, 0.5, 0.5], ["Sn", "1d", 0, 0, 0.5], ["Sn", "2g", 0, 0.5, 0.1429]], "relaxed_in": "r²SCAN", "starting_structure": "a calculated one from the Alexandria database"}, "ground_state": {"method": "r²SCAN", "program": "dft", "energy_above_hull_meV_per_atom": 0, "magnetic_order": "none"}, "notes_on_the_results": {"notes": ["By Löwdin's projections, Al's p orbital along the axis of Vzz holds 0.72 electrons, and the two across it 0.74 each on average. These counts move charge from anions to cations, so they compare only between sites with like neighbours, and to about 0.03 electron. In our tests an imbalance of under 0.2 electron followed the gradient poorly.", "At Li1, Li2, La, Sn1, Sn2 and Sn3, a coarser mesh of k-points may change the gradient by up to a quarter, or by 0.04 × 10²¹ V/m² where it is small.", "At Li2 the asymmetry comes out as 0.86, and 7Li's coupling and highest NQR line as 0.011 and 0.006 MHz. Only Vzz is given as a value, and it shows only that the gradient is near zero, since in a metal so small a one may be mostly the k-mesh's noise.", "Where the asymmetry is near 1, Vzz's sign and axis say little."]}, "run_times": {"this_property": ["r²SCAN single point with electric field gradients (10 atoms, 1,620 k-points): 28 s on 16 vCPUs (Intel Xeon).", "r²SCAN single point with electric field gradients (10 atoms, 784 k-points): 19 s on 4 vCPUs (AMD EPYC).", "r²SCAN single point (10 atoms, 384 k-points): 15 s on 4 vCPUs (AMD EPYC).", "Together these used 9.7 vCPU-minutes."]}}